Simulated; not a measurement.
{"subject": "A step of wet etching: the Si–N bond of Si(CH₃)₃–NHSiH₃, attacked in water by water, helped by H₃PO₄, with 3 further water molecules", "context": "The cluster is a free molecule that stands for one site of SiCN, with no lattice to hold it. The etchant is met in hot phosphoric acid. Clusters and etchants are crossed systematically, so this needn't be a workable etch, and one step's rate isn't a film's etch rate.", "cluster_smiles": "C[Si:1](C)(C)[NH:2][SiH3]", "etchant_smiles": "[OH2:3].OP(O)(O)=O", "numbered_atoms": "1 is the centre, 2 leaves it, and 3 or an atom like it attacks. Protons on N, O, S and halogens are free to move, so the names are of the starting forms.", "total_charge": 0, "method": {"search": "A learned potential (OrbMol-v2), with a correction for the solvent that we fitted to DFT, searched at random for the complexes, intermediates and saddles, with protons passing directly or by way of the other molecules. It kept only paths on which the named etchant breaks the named bond, though a water may bind the centre too, and which leave the cluster's other bonds whole. So an attack by another of the molecules, on another bond or on a capping group may be faster. Most of that search ran on a quicker network that we taught to copy the potential, which then refined the lowest. All structures are closed shells, so no path by way of radicals, or of the solid's own electrons and holes, was searched.", "structures_and_vibrations": "B3LYP-D4 in PySCF, in a C-PCM continuum of water with SMD's radii (but at least 2 Å for metals), then converged the lowest candidates, followed each saddle downhill to both its ends by relaxations in short steps, and gave the vibrations, by differences of its forces. Its basis is def2-SVP on H to F, and def2-TZVP on heavier atoms without the main groups' f functions, with diffuse functions on N, chalcogens and halogens. Every structure, vibration and energy here is from DFT or beyond. ", "energies": "Final energies are single points by PySCF, in the def2-TZVPD basis with density fitting, in SMD's continuum of water at 25 °C, with SMD18's radii for Br and I and at least 2 Å for each metal. Elements past Kr have def2's scalar-relativistic core potentials, and there is no other relativity, no spin–orbit coupling and no counterpoise correction. The second continuum is C-PCM, with 1.2 times the van der Waals radii (1.32 Å for H, and at least 2.4 Å for metals) and no surface tensions. The values in a vacuum are on the same structures. There most ions with two or more negative charges don't bind their last electrons, which only the basis holds in. CCSD(T) is a composite estimate of its basis limit in a vacuum, with ωB97M-V's solvation energy added: Hartree–Fock in quadruple zeta, MP2's correlation extrapolated from triple and quadruple zeta (both by PySCF), and Psi4's DLPNO-CCSD(T) less its local MP2 in triple zeta, with its normal cut-offs, but for a tight one on pairs and looser ones on triples. The bases are jun-cc-pV(n+d)Z for H, B to F and Al to Cl, cc-pwCVnZ for the d block, and aug-cc-pwCVnZ less its highest diffuse shell for the heavier p block, with core potentials from Cu on. The d block's outer cores and the heavier p block's d shells are correlated, and other cores are frozen. On 14 small reactions of ours, the local approximation was 0.014 eV (0.6% of their mean size) from canonical CCSD(T) on average, and at most 0.04 eV (3%), and bound every complex a little too weakly.", "charges_and_bond_orders": "Charges, Wiberg's bond orders (both in intrinsic atomic orbitals) and frontier levels are ωB97M-V's in SMD. Atoms are numbered by their lines in that point's own structure, and angles are in degrees.", "free_energies": "A free energy adds to each method's energy the zero-point and thermal terms of a rigid rotor and harmonic oscillator, with Grimme's free-rotor entropy for soft modes, at 1 mol/L. Each state is the lowest arrangement that was found for it, with no symmetry number or entropy of conformers, so values are for one bond. Changes of conformer and of hydrogen bonds, the moves of protons away from an intermediate's centre or within the reactants' and products' complexes, and a metal's uptake of water are all taken to be fast.", "barriers_and_rates": "The barrier is the largest rise in free energy along the path, from the separate reactants, their complex, or any intermediate that is reached before that rise's top. B3LYP-D4, with estimated thermal terms, judges which minima off the path are so reached. But where such a minimum seemed deep enough to raise the barrier, and its way in lay within about 30 kJ/mol of that top, ωB97M-V at 25 °C settles it for all methods. Every method's barrier is along the path that is lowest by ωB97M-V, which needn't be its own lowest. Rates are Eyring's, with no tunnelling or recrossing. The continuum is that of pure water at 25 °C at every temperature, which is a rough stand-in for a hot or concentrated bath, and its own entropy is counted in the energy. Bringing molecules together costs a gas's entropy here, so a barrier from the separate reactants probably grows too fast with temperature, by roughly 15 kJ/mol in 100 K, and these rates give no reliable activation energy."}, "known_errors": "These calculations missed their check against measurements, in every method. On 31 measured rates of molecules in water, ωB97M-V's barriers are 13 kJ/mol (17%) off on average, which is over a hundredfold in rate. It orders 49 of 53 clearly different pairs of molecules' rates rightly, but its differences are about as far off as the measured ones are large. Against 19 etch rates of Si, Ge and their compounds, each taken as one site's barrier, it's 27 kJ/mol (30%) off, and orders only 16 of 21 clear pairs rightly, so it doesn't predict selectivities. Its 22 activation energies are 30 kJ/mol (51%) too low on average. No molecule tested an oxidation, fluoride's attack on Si, or any bond of Si or Ge but Si–O, and nothing tested HfO₂, ZrO₂, a low-k film or any III–V compound but AlN. For Si–N bonds, ωB97M-V's barriers are 38 kJ/mol (40%) too low on average against six etch rates of silicon nitride, and they wrongly make it faster than silica in dilute HF. Water's own path also runs in such a bath, so a barrier above water's doesn't mean that this etchant slows the step. In our own tests, three new searches in place of the one, with an earlier and less thorough way of following them up, moved 102 barriers by 4 kJ/mol (6%) on average, 13 of them by over 10, and by at most 26. Converging and vibrating the structures again in a triple-zeta basis on every atom moved 21 smaller cases' barriers by 1.2 kJ/mol (1.4%) on average, and by at most 4. The forces leave out the grid's response. Adding it, on a finer grid, moved 34 structures' free energies by 0.3 kJ/mol on average (0.4% of a typical barrier), and by at most 3.", "separate_reactants": {"about": "The zero of every level is the cluster alone at 1 mol/L, and the etchant together with its waters at 1 mol/L, each in the continuum.", "cluster": {"centre": "Si2", "centre's_charge": 1.53, "centre's_neighbours": [{"atoms": "Si2–N5", "group": "NH(Si), which leaves", "length_ang": 1.749, "bond_order": 0.78, "charge": -1.18, "hydrogen_bonds_accepted": 0}, {"atoms": "Si2–C1", "group": "CH₃", "length_ang": 1.871, "bond_order": 0.82, "charge": -0.91, "angle_from_the_leaving_atom": 110}, {"atoms": "Si2–C3", "group": "CH₃", "length_ang": 1.872, "bond_order": 0.82, "charge": -0.91, "angle_from_the_leaving_atom": 110}, {"atoms": "Si2–C4", "group": "CH₃", "length_ang": 1.87, "bond_order": 0.84, "charge": -0.91, "angle_from_the_leaving_atom": 107}], "highest_filled_eV": -9.234, "lowest_empty_eV": 1.017}, "etchant_with_its_waters": {"molecules": "H₃PO₄ + 4 H₂O", "highest_filled_eV": -11.133}}, "mechanism": "direct: no adduct of the new group was found to lie on the path", "lowest_path_found": [{"point": "the reactants' complex", "molecules": "Si₂C₃H₁₄N⁺ + H₂PO₄⁻ + 4 H₂O", "free_energy_at_25_C_kJ_per_mol": {"ωB97M-V": 14.7, "PBE0-D3(BJ)": 7.3, "r²SCAN-D4": 10.8, "LC-ωPBE-D3(BJ)": 8.3, "ωB97M-V in C-PCM": 26.2}, "energy_without_thermal_terms_by_ωB97M-V_kJ_per_mol": -53.1, "centre": "Si2", "centre's_charge": 1.51, "centre's_neighbours": [{"atoms": "Si2–N5", "group": "NH₂(Si), which leaves", "length_ang": 1.849, "bond_order": 0.61, "charge": -0.95, "hydrogen_bonds_accepted": 0}, {"atoms": "Si2–C1", "group": "CH₃", "length_ang": 1.856, "bond_order": 0.88, "charge": -0.9, "angle_from_the_leaving_atom": 106}, {"atoms": "Si2–C3", "group": "CH₃", "length_ang": 1.855, "bond_order": 0.88, "charge": -0.9, "angle_from_the_leaving_atom": 105}, {"atoms": "Si2–C4", "group": "CH₃", "length_ang": 1.855, "bond_order": 0.88, "charge": -0.89, "angle_from_the_leaving_atom": 105}]}, {"point": "saddle 1", "what": "Between the two ends of its descents, Si2–O15 forms, Si2–N5 breaks and H38 moves from O15 to O11.", "unstable_mode_per_cm": "90i", "that_mode_mostly_changes": ["Si2–N5", "O11–H38"], "free_energy_at_25_C_kJ_per_mol": {"ωB97M-V": 47.9, "PBE0-D3(BJ)": 50.5, "r²SCAN-D4": 48.1, "LC-ωPBE-D3(BJ)": 47.8, "ωB97M-V in C-PCM": 63.7}, "energy_without_thermal_terms_by_ωB97M-V_kJ_per_mol": -11.1, "centre": "Si2", "centre's_charge": 1.52, "centre's_neighbours": [{"atoms": "Si2–N5", "group": "NH₂(Si), which leaves", "length_ang": 2.733, "bond_order": 0.12, "charge": -0.99, "hydrogen_bonds_accepted": 0}, {"atoms": "Si2–C1", "group": "CH₃", "length_ang": 1.862, "bond_order": 0.88, "charge": -0.88, "angle_from_the_leaving_atom": 85}, {"atoms": "Si2–C3", "group": "CH₃", "length_ang": 1.863, "bond_order": 0.88, "charge": -0.88, "angle_from_the_leaving_atom": 81}, {"atoms": "Si2–C4", "group": "CH₃", "length_ang": 1.865, "bond_order": 0.87, "charge": -0.89, "angle_from_the_leaving_atom": 80}, {"atoms": "Si2–O15", "group": "OH₂", "length_ang": 1.828, "bond_order": 0.5, "charge": -0.71, "hydrogen_bonds_accepted": 1, "angle_from_the_leaving_atom": 178}], "other_changing_bonds": [{"atoms": "O11–H38", "length_ang": 1.328, "bond_order": 0.31}, {"atoms": "O15–H38", "length_ang": 1.106, "bond_order": 0.52}]}, {"point": "the products' complex", "molecules": "SiC₃H₁₀O + H₂PO₄⁻ + SiH₆N⁺ + 3 H₂O", "free_energy_at_25_C_kJ_per_mol": {"ωB97M-V": -22.9, "PBE0-D3(BJ)": -26.2, "r²SCAN-D4": -29.7, "LC-ωPBE-D3(BJ)": -24.8, "ωB97M-V in C-PCM": -17.7}, "energy_without_thermal_terms_by_ωB97M-V_kJ_per_mol": -89.1, "centre": "Si2", "centre's_charge": 1.59, "centre's_neighbours": [{"atoms": "Si2–N5", "group": "NH₃(Si), which leaves", "length_ang": 6.432, "bond_order": 0, "charge": -0.8, "hydrogen_bonds_accepted": 0}, {"atoms": "Si2–C1", "group": "CH₃", "length_ang": 1.861, "bond_order": 0.85, "charge": -0.91}, {"atoms": "Si2–C3", "group": "CH₃", "length_ang": 1.864, "bond_order": 0.83, "charge": -0.91}, {"atoms": "Si2–C4", "group": "CH₃", "length_ang": 1.865, "bond_order": 0.83, "charge": -0.91}, {"atoms": "Si2–O7", "group": "OH", "length_ang": 1.689, "bond_order": 0.7, "charge": -0.85, "hydrogen_bonds_accepted": 2}], "imaginary_modes_counted_as_real_per_cm": ["16i"]}], "barrier": {"at_25_C_kJ_per_mol": {"ωB97M-V": 47.9, "PBE0-D3(BJ)": 50.5, "r²SCAN-D4": 48.1, "LC-ωPBE-D3(BJ)": 47.8, "ωB97M-V in C-PCM": 63.7}, "range_over_the_methods_kJ_per_mol": 15.9, "that_range_as_percent_of_ωB97M-V's_barrier": 33, "by_ωB97M-V_it_runs": "from the separate reactants to saddle 1", "its_parts_by_ωB97M-V_kJ_per_mol": {"energy_in_a_vacuum": 29.0, "the_continuum": -40.0, "zero_point_energy": 5.0, "thermal_enthalpy": 0.9, "minus_T_times_entropy": 53.1}, "the_same_rise_by_the_structures'_B3LYP-D4_kJ_per_mol": 55.6}, "rates": [{"celsius": 25, "barrier_by_ωB97M-V_kJ_per_mol": 47.9, "log10_of_the_rate_per_second_with_1_mol_per_L_of_etchant": {"ωB97M-V": 4.4, "PBE0-D3(BJ)": 3.9, "r²SCAN-D4": 4.4, "LC-ωPBE-D3(BJ)": 4.4, "ωB97M-V in C-PCM": 1.6}, "log10_of_the_dilute_rate_constant_from_the_separate_reactants_by_ωB97M-V_L_per_mol_s": 4.4}, {"celsius": 80, "barrier_by_ωB97M-V_kJ_per_mol": 58.6, "log10_of_the_rate_per_second_with_1_mol_per_L_of_etchant": {"ωB97M-V": 4.2, "PBE0-D3(BJ)": 3.8, "r²SCAN-D4": 4.2, "LC-ωPBE-D3(BJ)": 4.2, "ωB97M-V in C-PCM": 1.9}}, {"celsius": 160, "barrier_by_ωB97M-V_kJ_per_mol": 74.1, "log10_of_the_rate_per_second_with_1_mol_per_L_of_etchant": {"ωB97M-V": 4.0, "PBE0-D3(BJ)": 3.7, "r²SCAN-D4": 4.0, "LC-ωPBE-D3(BJ)": 4.0, "ωB97M-V in C-PCM": 2.1}}], "another_path": {"mechanism": "associative: the centre takes a new group, and the bond breaks afterwards", "points": ["the reactants' complex", {"point": "saddle 2", "what": "Between the two ends of its descents, Si2–O7 forms.", "unstable_mode_per_cm": "68i", "that_mode_mostly_changes": ["Si2–O7"], "free_energy_at_25_C_kJ_per_mol": {"ωB97M-V": 49.7, "PBE0-D3(BJ)": 54.0, "r²SCAN-D4": 54.0, "LC-ωPBE-D3(BJ)": 50.0, "ωB97M-V in C-PCM": 67.4}, "energy_without_thermal_terms_by_ωB97M-V_kJ_per_mol": -20.4, "centre": "Si2", "centre's_charge": 1.47, "centre's_neighbours": [{"atoms": "Si2–N5", "group": "NH₂(Si), which leaves", "length_ang": 1.976, "bond_order": 0.48, "charge": -0.92, "hydrogen_bonds_accepted": 0}, {"atoms": "Si2–C1", "group": "CH₃", "length_ang": 1.867, "bond_order": 0.88, "charge": -0.88, "angle_from_the_leaving_atom": 96}, {"atoms": "Si2–C3", "group": "CH₃", "length_ang": 1.862, "bond_order": 0.88, "charge": -0.88, "angle_from_the_leaving_atom": 95}, {"atoms": "Si2–C4", "group": "CH₃", "length_ang": 1.866, "bond_order": 0.88, "charge": -0.87, "angle_from_the_leaving_atom": 96}, {"atoms": "Si2–O7", "group": "OH₂", "length_ang": 2.422, "bond_order": 0.17, "charge": -0.76, "hydrogen_bonds_accepted": 0, "angle_from_the_leaving_atom": 176}]}, {"point": "intermediate 1", "what": "an adduct", "molecules": "Si₂C₃H₁₆NO⁺ + H₂PO₄⁻ + 3 H₂O", "free_energy_at_25_C_kJ_per_mol": {"ωB97M-V": 35.3, "PBE0-D3(BJ)": 37.4, "r²SCAN-D4": 36.9, "LC-ωPBE-D3(BJ)": 35.0, "ωB97M-V in C-PCM": 47.8}, "energy_without_thermal_terms_by_ωB97M-V_kJ_per_mol": -36.0, "centre": "Si2", "centre's_charge": 1.48, "centre's_neighbours": [{"atoms": "Si2–N5", "group": "NH₂(Si), which leaves", "length_ang": 2.2, "bond_order": 0.31, "charge": -0.94, "hydrogen_bonds_accepted": 0}, {"atoms": "Si2–C1", "group": "CH₃", "length_ang": 1.872, "bond_order": 0.86, "charge": -0.88, "angle_from_the_leaving_atom": 88}, {"atoms": "Si2–C3", "group": "CH₃", "length_ang": 1.875, "bond_order": 0.86, "charge": -0.88, "angle_from_the_leaving_atom": 89}, {"atoms": "Si2–C4", "group": "CH₃", "length_ang": 1.876, "bond_order": 0.86, "charge": -0.88, "angle_from_the_leaving_atom": 87}, {"atoms": "Si2–O7", "group": "OH₂", "length_ang": 1.941, "bond_order": 0.4, "charge": -0.72, "hydrogen_bonds_accepted": 0, "angle_from_the_leaving_atom": 177}], "imaginary_modes_counted_as_real_per_cm": ["10i"]}, {"point": "saddle 3", "what": "Between the two ends of its descents, Si2–N5 breaks.", "unstable_mode_per_cm": "74i", "that_mode_mostly_changes": ["Si2–N5"], "free_energy_at_25_C_kJ_per_mol": {"ωB97M-V": 36.7, "PBE0-D3(BJ)": 37.6, "r²SCAN-D4": 36.3, "LC-ωPBE-D3(BJ)": 36.6, "ωB97M-V in C-PCM": 46.2}, "energy_without_thermal_terms_by_ωB97M-V_kJ_per_mol": -31.2, "centre": "Si2", "centre's_charge": 1.5, "centre's_neighbours": [{"atoms": "Si2–N5", "group": "NH₂(Si), which leaves", "length_ang": 2.457, "bond_order": 0.2, "charge": -0.97, "hydrogen_bonds_accepted": 0}, {"atoms": "Si2–C1", "group": "CH₃", "length_ang": 1.87, "bond_order": 0.87, "charge": -0.88, "angle_from_the_leaving_atom": 83}, {"atoms": "Si2–C3", "group": "CH₃", "length_ang": 1.87, "bond_order": 0.87, "charge": -0.88, "angle_from_the_leaving_atom": 84}, {"atoms": "Si2–C4", "group": "CH₃", "length_ang": 1.87, "bond_order": 0.86, "charge": -0.88, "angle_from_the_leaving_atom": 87}, {"atoms": "Si2–O7", "group": "OH₂", "length_ang": 1.856, "bond_order": 0.47, "charge": -0.71, "hydrogen_bonds_accepted": 0, "angle_from_the_leaving_atom": 177}], "other_imaginary_modes_counted_as_real_per_cm": ["26i"]}, "the products' complex"], "barrier_at_25_C_kJ_per_mol": {"ωB97M-V": 49.7, "PBE0-D3(BJ)": 54.0, "r²SCAN-D4": 54.0, "LC-ωPBE-D3(BJ)": 50.0, "ωB97M-V in C-PCM": 67.4}}, "net_reaction": {"about": "That bond's reaction with the neutral reagent, between separate molecules in the continuum with no explicit water, each at 1 mol/L but for water, which is pure. Against eight measured equilibria, ωB97M-V's net reactions are 28 kJ/mol (109%) too favourable for the four in which HF replaces a borate's OH, and 6 (47%) off on average for the rest.", "smiles": "C[Si](C)(C)N[SiH3] + O >> C[Si](C)(C)O + N[SiH3]", "free_energy_at_25_C_kJ_per_mol": {"ωB97M-V": -39.5, "PBE0-D3(BJ)": -35.5, "r²SCAN-D4": -41.7, "LC-ωPBE-D3(BJ)": -34.5, "CCSD(T)": -37.3, "ωB97M-V in C-PCM": -43.5}, "energy_without_thermal_terms_by_ωB97M-V_kJ_per_mol": -25.6}, "starts_in_the_search": 11611, "series": ["Si–NHSiH₃, with NH₂ or CH₃ on the centre, in which what changes is the number of CH₃ groups on the centre", "Si(CH₃)₃–NHSiH₃ with each etchant"], "structures_ang": {"the separate cluster": ["C 1.220 1.126 -1.463", "Si 0.318 -0.114 -0.391", "C 1.239 -1.742 -0.429", "C -1.441 -0.344 -0.982", "N 0.229 0.483 1.251", "Si -1.137 0.736 2.265", "H 2.236 1.312 -1.075", "H 1.318 0.758 -2.498", "H 0.686 2.090 -1.490", "H 1.328 -2.123 -1.461", "H 2.259 -1.625 -0.025", "H 0.721 -2.505 0.175", "H -1.993 -1.062 -0.353", "H -1.440 -0.737 -2.013", "H -1.998 0.608 -0.987", "H 1.128 0.674 1.697", "H -2.109 1.698 1.678", "H -1.903 -0.513 2.536", "H -0.661 1.278 3.564"], "the reactants' complex": ["C -1.837 1.265 -3.030", "Si -1.079 -0.061 -1.976", "C 0.290 -0.987 -2.818", "C -2.336 -1.173 -1.185", "N -0.270 0.814 -0.561", "Si 0.804 2.245 -0.843", "O -2.851 -1.129 2.415", "O 0.506 0.484 2.826", "P 0.759 -1.048 2.415", "O 2.103 -1.376 3.189", "O 0.972 -1.123 0.914", "O -0.326 -1.930 2.964", "O 4.294 -0.313 2.191", "O 3.258 -0.436 -0.316", "O -1.844 1.282 1.760", "H -2.545 1.878 -2.448", "H -1.075 1.930 -3.468", "H -2.392 0.800 -3.861", "H 0.769 -1.696 -2.124", "H -0.119 -1.560 -3.666", "H 1.062 -0.306 -3.208", "H -2.855 -1.759 -1.961", "H -3.090 -0.590 -0.633", "H -1.856 -1.876 -0.486", "H 0.264 0.074 -0.017", "H 1.635 2.409 0.365", "H -0.089 3.401 -1.053", "H 1.616 1.964 -2.041", "H -1.946 -1.491 2.611", "H -3.138 -1.593 1.614", "H -0.349 0.858 2.475", "H 2.937 -0.940 2.823", "H -1.001 1.099 0.130", "H 4.406 0.617 2.439", "H 4.051 -0.301 1.228", "H 3.567 -1.177 -0.858", "H 2.408 -0.746 0.094", "H -2.356 0.459 1.988", "H -2.348 2.032 2.108"], "saddle 1": ["C 1.374 -1.278 -2.450", "Si 0.617 -0.215 -1.123", "C -1.164 -0.472 -0.642", "C 1.352 1.486 -0.904", "N -0.586 1.091 -3.201", "Si -1.804 0.236 -4.107", "O 0.040 -3.682 1.119", "O -0.618 -2.303 3.445", "P -0.325 -0.841 3.390", "O 0.012 -0.250 4.846", "O 0.880 -0.393 2.569", "O -1.627 -0.086 2.900", "O 1.415 2.302 2.551", "O -1.237 2.293 1.883", "O 1.353 -1.110 0.291", "H 0.905 -2.276 -2.450", "H 2.449 -1.412 -2.241", "H 1.276 -0.849 -3.456", "H -1.241 -0.860 0.383", "H -1.731 0.468 -0.697", "H -1.643 -1.203 -1.312", "H 0.598 2.191 -0.522", "H 2.187 1.458 -0.186", "H 1.735 1.878 -1.858", "H -0.914 1.939 -2.735", "H -1.313 -1.135 -4.386", "H -3.027 0.180 -3.274", "H -2.149 0.871 -5.409", "H -0.222 -3.242 1.961", "H 0.511 -2.978 0.643", "H 0.261 1.331 -3.719", "H -0.654 -0.467 5.521", "H -0.277 2.434 2.083", "H 1.340 1.321 2.623", "H 1.568 2.610 3.457", "H -1.483 0.843 2.518", "H -1.284 2.215 0.917", "H 1.121 -0.796 1.327", "H 2.306 -1.298 0.244"], "the products' complex": ["C 1.893 -3.017 -1.042", "Si 2.014 -1.182 -1.327", "C 2.784 -0.772 -2.974", "C 2.915 -0.328 0.065", "N -1.427 1.625 3.327", "Si 0.346 1.226 3.106", "O 0.412 -0.648 -1.333", "O -1.023 -0.698 0.910", "P -2.534 -0.225 0.678", "O -3.238 -1.404 -0.133", "O -3.160 -0.146 2.040", "O -2.542 1.044 -0.151", "O -0.478 1.821 -1.691", "O -1.794 -1.979 -2.280", "O -2.139 3.361 1.240", "H 2.897 -3.470 -0.994", "H 1.334 -3.508 -1.856", "H 1.376 -3.232 -0.092", "H 2.781 0.317 -3.151", "H 2.236 -1.256 -3.799", "H 3.831 -1.117 -3.009", "H 3.973 -0.637 0.093", "H 2.461 -0.577 1.038", "H 2.884 0.768 -0.057", "H -1.672 1.845 4.301", "H 0.527 -0.186 3.477", "H 1.052 2.132 4.035", "H 0.664 1.527 1.703", "H -1.699 2.448 2.731", "H 0.217 0.310 -1.543", "H -0.453 -0.694 0.089", "H -2.079 0.863 3.000", "H -2.764 -1.628 -0.993", "H -1.254 1.593 -1.112", "H 0.024 2.485 -1.193", "H -2.090 -1.538 -3.092", "H -0.952 -1.524 -2.032", "H -2.350 2.561 0.692", "H -2.977 3.839 1.329"], "saddle 2": ["C -1.768 -2.531 -1.768", "Si -0.933 -0.897 -1.422", "C 0.710 -0.584 -2.240", "C -1.399 0.124 0.069", "N -1.981 0.143 -2.736", "Si -3.795 0.112 -2.668", "O 0.219 -2.178 0.279", "O 3.878 -0.629 -0.078", "P 3.061 0.100 0.936", "O 1.948 -0.665 1.632", "O 4.065 0.669 2.047", "O 2.439 1.392 0.222", "O 0.564 2.725 1.583", "O 0.521 0.700 3.414", "O 2.919 1.733 4.214", "H -2.732 -2.601 -1.237", "H -1.965 -2.640 -2.847", "H -1.150 -3.382 -1.451", "H 0.914 0.499 -2.272", "H 1.542 -1.075 -1.721", "H 0.681 -0.953 -3.279", "H -2.242 -0.337 0.607", "H -1.694 1.146 -0.217", "H -0.555 0.200 0.765", "H -1.680 -0.158 -3.674", "H -4.177 0.171 -1.246", "H -4.290 1.287 -3.414", "H -4.212 -1.152 -3.302", "H 0.895 -1.629 0.766", "H 0.716 -2.922 -0.093", "H -1.653 1.117 -2.667", "H -0.181 0.195 3.848", "H 0.981 0.084 2.777", "H 0.360 2.065 2.288", "H 1.988 1.429 4.093", "H 1.735 1.883 0.739", "H -0.239 2.773 1.043", "H 3.632 1.087 2.849", "H 2.878 2.701 4.161"], "intermediate 1": ["C -1.553 -2.033 -2.198", "Si -1.016 -0.709 -0.988", "C 0.344 0.462 -1.529", "C -1.945 -0.466 0.624", "N -2.502 0.619 -1.919", "Si -2.779 2.243 -1.231", "O 0.239 -1.898 -0.103", "O 3.744 -1.224 0.790", "P 2.864 -0.354 1.637", "O 1.464 -0.842 1.936", "O 3.519 -0.136 3.095", "O 2.828 1.086 0.966", "O 0.817 2.634 1.684", "O -0.133 0.762 3.428", "O 2.545 -2.572 -1.232", "H -1.586 -1.637 -3.225", "H -0.875 -2.899 -2.186", "H -2.566 -2.391 -1.948", "H 0.055 1.116 -2.365", "H 0.650 1.101 -0.687", "H 1.231 -0.112 -1.838", "H -3.028 -0.589 0.472", "H -1.776 0.549 1.021", "H -1.628 -1.177 1.399", "H -3.379 0.085 -1.935", "H -3.806 2.105 -0.179", "H -1.508 2.736 -0.660", "H -3.244 3.168 -2.290", "H 0.661 -1.501 0.726", "H 1.027 -2.200 -0.646", "H -2.207 0.678 -2.899", "H 0.442 0.105 2.958", "H 0.264 0.861 4.306", "H 0.184 2.713 0.952", "H 3.054 -2.072 -0.539", "H 2.063 1.682 1.244", "H 0.370 2.053 2.351", "H 4.446 0.157 3.070", "H 2.719 -2.102 -2.062"], "saddle 3": ["C -1.236 -1.934 -2.333", "Si -0.979 -0.782 -0.883", "C -2.156 -0.817 0.570", "C 0.107 0.719 -1.142", "N -2.778 0.482 -1.978", "Si -3.467 1.894 -1.184", "O 0.315 -1.827 -0.060", "O 3.825 -1.385 0.752", "P 3.044 -0.422 1.594", "O 1.601 -0.770 1.893", "O 3.709 -0.258 3.052", "O 3.160 1.004 0.907", "O 2.496 -2.515 -1.296", "O -0.051 1.092 2.972", "O 1.680 2.908 1.949", "H -1.178 -1.385 -3.286", "H -0.479 -2.733 -2.353", "H -2.229 -2.407 -2.280", "H -3.125 -1.250 0.277", "H -1.750 -1.414 1.401", "H -2.347 0.199 0.950", "H -0.295 1.443 -1.862", "H 1.096 0.392 -1.499", "H 0.261 1.237 -0.182", "H -3.481 -0.236 -2.175", "H -4.148 2.802 -2.142", "H -4.446 1.412 -0.185", "H -2.377 2.642 -0.517", "H 0.768 -1.416 0.760", "H 1.093 -2.130 -0.637", "H -2.332 0.700 -2.872", "H 0.497 0.360 2.588", "H -0.893 1.056 2.495", "H 2.656 -2.002 -2.104", "H 2.120 3.381 2.673", "H 2.615 1.744 1.328", "H 3.072 -2.097 -0.599", "H 4.658 -0.046 3.029", "H 0.976 2.358 2.383"]}, "run_times": ["search by a learned potential (OrbMol-v2) plus a model of solvation (39 atoms): 1,108 s on 32 vCPUs (AMD EPYC).", "convergence of saddles, with the descents to their ends, by B3LYP-D4 in C-PCM water, in PySCF, 3 runs (39 atoms): 1,041 to 1,941 s each on 16 vCPUs (AMD EPYC, Intel Xeon).", "relaxation of the lowest candidates by B3LYP-D4 in C-PCM water, in PySCF, 3 runs (39 atoms): 930 to 1,174 s each on 16 vCPUs (AMD EPYC).", "vibrations by B3LYP-D4 in C-PCM water, in PySCF, 6 runs (39 atoms): 1,449 to 1,914 s each on 32 vCPUs (AMD EPYC, Intel Xeon).", "search by a learned potential (OrbMol-v2) plus a model of solvation, 3 runs (15 to 20 atoms): 20 to 636 s each on 16 vCPUs (AMD EPYC, Intel Xeon).", "relaxation of the lowest candidates by B3LYP-D4 in C-PCM water, in PySCF, 4 runs (3 to 19 atoms): 17 to 205 s each on 4 vCPUs (AMD EPYC).", "vibrations by B3LYP-D4 in C-PCM water, in PySCF, 2 runs (19 to 20 atoms): 231 to 343 s each on 16 vCPUs (AMD EPYC).", "relaxation of the lowest candidates by B3LYP-D4 in C-PCM water, in PySCF (20 atoms): 182 s on 8 vCPUs (AMD EPYC).", "search by a learned potential (OrbMol-v2) plus a model of solvation, 2 runs (3 to 7 atoms): 10 to 22 s each on 4 vCPUs (AMD EPYC).", "vibrations by B3LYP-D4 in C-PCM water, in PySCF, 3 runs (3 to 15 atoms): 7 to 264 s each on 4 vCPUs (AMD EPYC).", "def2-TZVPD single points in PySCF, in four functionals in SMD water, and in ωB97M-V also in C-PCM and a vacuum, 6 runs (39 atoms): 1,355 to 1,497 s each on 8 vCPUs (AMD EPYC, Intel Xeon).", "def2-TZVPD single points in PySCF, in four functionals in SMD water, and in ωB97M-V also in C-PCM and a vacuum, 5 runs (3 to 20 atoms): 18 to 464 s each on 4 vCPUs (AMD EPYC, Intel Xeon)."]}